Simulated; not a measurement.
{"material": "CuS on 6H-SiC(000-1)", "family": "contacts to silicon carbide", "design": {"semiconductor": "6H-SiC", "face": "(000-1)", "contact": "CuS"}, "name": "CuS on 6H-SiC(000-1)", "semiconductor": "6H-SiC", "semiconductor_face": "(000-1)", "contact": "CuS", "contact_structure": "relaxed from COD 9009723", "contact_space_group": "P6_3/mmc", "spin": "none, so any magnetic order is left out", "terminating_element": null, "segregated_element": null, "method": "Periodic cells of alternating semiconductor and contact, each with two interfaces and its own orientation of the contact, which takes the strain. The learned potential PET-MAD chose each cell's endings and arrangement. Our DFT code then relaxed all but the semiconductor's middle in r²SCAN (PAW, 480 eV). A barrier joins r²SCAN's Fermi level to the bulk's HSE06 band edges through the electrostatic potential in that middle, with spin–orbit coupling in the valence edge. It is the named face's, and the interface energy is the mean of that face's and the opposite one's. The interface energy is against the bulk semiconductor and the strained contact, whose strain energy is the learned potential's, at the chemical potentials given, which are in the middle of any range that is left free, and against the pure element for any added atoms. That with no reservoir has each cell at the potentials that favour it least, of those that the two crystals allow. A relaxation has settled once its forces are under 0.12 eV/Å and the next step promises under 0.03 eV, or once they are under 0.35 eV/Å and two steps have gained under 0.03 eV.", "check_against_measurements": {"summary": "This method failed its comparison with measurements on such contacts. Against 8 published barriers of cleanly laid or reacted contacts on bare 6H-SiC, it was 0.39 eV off (root mean square), and 0.18 eV too high on average. Seven more, on oxygen-covered 3C-SiC, were 0.71 eV too low. Over all 15, the difference between two contacts was 0.51 eV off, which is worse than the 0.41 eV of predicting none, and had the right sign in only 12 of 23 pairs that differ by 0.2 eV or more. Most compounds, and interface energies, are unchecked. The calculated gaps are 0.11 to 0.14 eV under the measured ones in Hara's thesis (Kyoto University). So these values are this method's, and aren't known to be a real contact's.", "properties": {}}, "notes": ["with one cell, the barrier is that of the arrangement found, and another search could give a different one", "on this polar face the barrier is rough, as the potential's slope in the semiconductor's middle is followed in a straight line to the face", "every interface is clean and at 0 K; the search lets the outer 3 to 4 Å of each crystal mix, which for a reactive metal can take up most or all of the contact, as that may be only 11 Å thick", "the search is short and can miss the lowest arrangement, and the barriers have no image lowering or band bending", "the k-mesh is shifted to leave out the zone's centre, so states at a band's very edge aren't sampled; a negative barrier means that the Fermi level lies in the band, and its size is rough", "VASP supplied the band edges' small steps from the k-mesh to the true extrema, and the spin–orbit shift", "the search could add or remove outer atoms, so the element that meets the contact needn't be the one that usually ends this face"], "electron_barrier_eV": 2.08, "hole_barrier_eV": 0.82, "hse06_band_gap_eV": 2.91, "interface_energy_J_per_m2": 0.47, "interface_energy_with_no_reservoir_J_per_m2": 0.94, "values_are": "means over the cells", "cells_without_a_result": 0, "barrier_standard_error_eV": 0.27, "barrier_standard_error_is": "from the 0.27 eV by which such a contact's cells usually scatter", "chemical_potentials_against_the_elements_eV": {"Si": -0.36, "C": -0.36, "Cu": -0.28, "S": -0.28}, "cells": [{"contact_face": "(0001)", "contact_strains_percent": [-5.8, -5.8], "area_angstrom2": 32.8, "formula": "C32Cu15S18Si35", "electron_barrier_eV": 2.08, "hole_barrier_eV": 0.82, "interface_energy_J_per_m2": 0.47, "rough_electron_barrier_at_the_opposite_face_eV": 0.62, "k_mesh": [6, 6, 1], "largest_force_eV_per_angstrom": 0.098, "relaxation_settled": true, "thickest_mixed_layer_angstrom": 0.0, "contact_atoms": 33, "contact_atoms_over_3.6_angstrom_from_the_semiconductors": 24, "structure_from_the_learned_potential": {"lattice_angstrom": [[6.153, 0.0, 0.0], [3.077, 5.329, 0.0], [0.56, 2.699, 39.226]], "species": ["Cu", "Cu", "Cu", "S", "S", "S", "Cu", "Cu", "Cu", "S", "S", "S", "Si", "Si", "Si", "Si", "C", "C", "C", "C", "Si", "Si", "Si", "Si", "C", "C", "C", "C", "Si", "Si", "Si", "Si", "C", "C", "C", "C", "Si", "Si", "Si", "Si", "C", "C", "C", "C", "Si", "Si", "Si", "Si", "C", "C", "C", "C", "Si", "Si", "Si", "Si", "C", "C", "C", "C", "Si", "Si", "Si", "Si", "C", "C", "C", "C", "Si", "Si", "Si", "Si", "C", "C", "C", "C", "Si", "Si", "Si", "S", "S", "S", "S", "Cu", "Cu", "Cu", "S", "S", "Cu", "Cu", "Cu", "S", "S", "S", "Cu", "Cu", "Cu", "S", "S", "S"], "cartesian_positions_angstrom": [[0.59, 0.765, -16.366], [6.514, 4.438, -16.366], [3.654, 2.805, -16.369], [4.609, 0.894, -15.727], [7.686, 2.668, -15.681], [4.612, 4.444, -15.177], [4.614, 0.891, -13.584], [7.692, 2.667, -13.524], [4.611, 4.443, -12.711], [5.728, 2.454, -12.468], [2.702, 1.071, -12.469], [8.487, 4.472, -12.47], [3.03, 1.685, -10.392], [6.096, 1.865, -10.391], [7.795, 4.45, -10.39], [4.615, 4.442, -10.357], [4.615, 0.89, -9.785], [3.113, 3.48, -9.768], [6.199, 3.624, -9.768], [1.456, 0.895, -9.768], [4.615, 0.89, -7.872], [3.092, 3.527, -7.861], [6.171, 3.582, -7.861], [1.507, 0.891, -7.862], [9.218, 5.311, -7.255], [4.639, 2.666, -7.256], [3.066, 0.023, -7.255], [7.692, 2.666, -7.251], [-0.004, -0.005, -5.349], [1.54, 2.665, -5.347], [6.151, 5.337, -5.348], [4.624, 2.665, -5.349], [4.616, 0.889, -4.724], [6.156, 3.558, -4.724], [1.534, 0.888, -4.724], [3.08, 3.549, -4.724], [4.615, 0.888, -2.831], [6.153, 3.553, -2.831], [1.538, 0.888, -2.831], [3.077, 3.553, -2.831], [3.077, 1.776, -2.204], [4.615, 4.441, -2.204], [6.153, 1.776, -2.204], [7.692, 4.441, -2.204], [3.077, 1.776, -0.317], [4.615, 4.441, -0.317], [6.153, 1.776, -0.317], [7.692, 4.441, -0.317], [0.0, 0.0, 0.307], [1.538, 2.664, 0.307], [6.153, 5.329, 0.307], [4.615, 2.664, 0.307], [0.0, 0.0, 2.2], [1.538, 2.664, 2.2], [6.153, 5.329, 2.2], [4.615, 2.664, 2.2], [3.077, 1.776, 2.831], [4.615, 4.441, 2.831], [6.153, 1.776, 2.831], [7.692, 4.441, 2.831], [3.076, 1.77, 4.714], [4.612, 4.444, 4.724], [6.154, 1.767, 4.73], [7.694, 4.443, 4.725], [4.602, 0.893, 5.347], [6.153, 3.55, 5.369], [1.551, 0.893, 5.348], [3.077, 3.536, 5.32], [3.075, 3.599, 7.207], [6.153, 3.545, 7.26], [4.662, 0.856, 7.257], [1.489, 0.857, 7.259], [3.076, 5.31, 7.736], [1.547, 2.665, 7.866], [4.604, 2.664, 7.866], [3.077, 0.001, 7.884], [1.847, 2.693, 9.707], [4.305, 2.694, 9.708], [3.077, 0.05, 9.729], [1.431, 0.861, 10.701], [4.694, 0.876, 10.741], [6.151, 3.526, 10.76], [3.119, 3.597, 12.831], [4.095, 5.287, 13.757], [4.089, 1.904, 13.757], [7.352, 3.6, 13.821], [6.194, 1.823, 14.341], [3.118, 0.042, 14.349], [6.193, 1.813, 16.57], [3.12, 3.597, 17.208], [3.118, 0.037, 16.575], [5.246, 3.59, 17.507], [5.13, 0.107, 17.507], [2.055, 1.754, 17.497], [5.178, 3.591, 19.752], [8.245, 5.372, 19.75], [2.092, 1.812, 19.741], [7.235, 3.585, 20.619], [4.145, 5.37, 20.616], [4.132, 1.821, 20.618]]}, "structure_relaxed_in_r2scan": {"lattice_angstrom": [[6.153, 0.0, 0.0], [3.077, 5.329, 0.0], [0.559, 2.71, 39.209]], "species": ["Cu", "Cu", "Cu", "S", "S", "S", "Cu", "Cu", "Cu", "S", "S", "S", "Si", "Si", "Si", "Si", "C", "C", "C", "C", "Si", "Si", "Si", "Si", "C", "C", "C", "C", "Si", "Si", "Si", "Si", "C", "C", "C", "C", "Si", "Si", "Si", "Si", "C", "C", "C", "C", "Si", "Si", "Si", "Si", "C", "C", "C", "C", "Si", "Si", "Si", "Si", "C", "C", "C", "C", "Si", "Si", "Si", "Si", "C", "C", "C", "C", "Si", "Si", "Si", "Si", "C", "C", "C", "C", "Si", "Si", "Si", "S", "S", "S", "S", "Cu", "Cu", "Cu", "S", "S", "Cu", "Cu", "Cu", "S", "S", "S", "Cu", "Cu", "Cu", "S", "S", "S"], "cartesian_positions_angstrom": [[0.603, 0.761, -16.334], [6.512, 4.434, -16.338], [3.65, 2.81, -16.34], [4.614, 0.896, -15.754], [7.688, 2.669, -15.668], [4.615, 4.44, -15.136], [4.615, 0.891, -13.62], [7.69, 2.667, -13.505], [4.614, 4.443, -12.752], [5.711, 2.45, -12.47], [2.715, 1.058, -12.471], [8.495, 4.49, -12.472], [3.032, 1.687, -10.394], [6.096, 1.861, -10.394], [7.791, 4.45, -10.395], [4.614, 4.442, -10.413], [4.614, 0.89, -9.773], [3.111, 3.484, -9.77], [6.196, 3.62, -9.77], [1.46, 0.894, -9.769], [4.615, 0.889, -7.874], [3.091, 3.525, -7.871], [6.17, 3.581, -7.871], [1.506, 0.891, -7.871], [9.218, 5.31, -7.253], [4.638, 2.666, -7.253], [3.065, 0.021, -7.253], [7.691, 2.666, -7.249], [-0.004, -0.006, -5.352], [1.538, 2.665, -5.351], [6.149, 5.336, -5.352], [4.622, 2.665, -5.352], [4.615, 0.888, -4.727], [6.156, 3.558, -4.726], [1.533, 0.889, -4.726], [3.079, 3.549, -4.726], [4.615, 0.888, -2.831], [6.153, 3.553, -2.831], [1.538, 0.888, -2.831], [3.077, 3.553, -2.831], [3.077, 1.776, -2.204], [4.615, 4.441, -2.204], [6.153, 1.776, -2.204], [7.692, 4.441, -2.204], [3.077, 1.776, -0.317], [4.615, 4.441, -0.317], [6.153, 1.776, -0.317], [7.692, 4.441, -0.317], [0.0, 0.0, 0.307], [1.538, 2.664, 0.307], [6.153, 5.329, 0.307], [4.615, 2.664, 0.307], [0.0, 0.0, 2.2], [1.538, 2.664, 2.2], [6.153, 5.329, 2.2], [4.615, 2.664, 2.2], [3.077, 1.776, 2.831], [4.615, 4.441, 2.831], [6.153, 1.776, 2.831], [7.692, 4.441, 2.831], [3.076, 1.771, 4.716], [4.611, 4.443, 4.728], [6.152, 1.771, 4.735], [7.693, 4.443, 4.728], [4.602, 0.892, 5.348], [6.152, 3.553, 5.366], [1.549, 0.893, 5.348], [3.075, 3.536, 5.317], [3.074, 3.594, 7.202], [6.151, 3.545, 7.261], [4.66, 0.854, 7.257], [1.488, 0.854, 7.257], [3.074, 5.301, 7.767], [1.545, 2.663, 7.86], [4.603, 2.662, 7.858], [3.073, 0.0, 7.889], [1.842, 2.695, 9.692], [4.311, 2.692, 9.69], [3.074, 0.064, 9.727], [1.456, 0.892, 10.741], [4.713, 0.879, 10.723], [6.151, 3.539, 10.752], [3.132, 3.607, 12.836], [4.11, 5.312, 13.738], [4.084, 1.882, 13.715], [7.354, 3.584, 13.8], [6.18, 1.82, 14.342], [3.125, 0.025, 14.356], [6.178, 1.818, 16.57], [3.122, 3.596, 17.264], [3.124, 0.029, 16.578], [5.26, 3.591, 17.537], [5.126, 0.115, 17.53], [2.049, 1.739, 17.487], [5.184, 3.606, 19.779], [8.242, 5.392, 19.771], [2.085, 1.825, 19.725], [7.242, 3.594, 20.625], [4.153, 5.387, 20.621], [4.13, 1.829, 20.62]]}}], "notes_on_the_results": {"notes": ["the search could add or remove atoms at the chemical potentials given, as if from a reservoir, and the interface energy includes what that gained; had the two crystals been their only source, with pure elements left over, the same cells would give 0.94 J/m², or less if those elements reacted in turn"]}, "run_times": ["structure search with the learned potential PET-MAD (100 atoms): 650 s on 16 vCPUs (AMD EPYC).", "r²SCAN relaxation in our DFT code (100 atoms): 115 s on 16 vCPUs (Intel Xeon).", "r²SCAN single point in our DFT code (100 atoms): 622 s on 16 vCPUs (Intel Xeon)."]}